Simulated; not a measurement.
{"formula": "Y4AsPSe2", "space_group": "P2/m", "property": "plasma frequency and Fermi velocity", "method": {"name": "r²SCAN", "program": "The DFT code and BoltzTraP2 26.3.1", "known_error": "In our tests on 28 metals, its plasma frequencies missed the measured ones by 13% in the median and were mostly too high, most of all in the magnets Fe and FeSn, at 1.7 and 2.6 times the measured."}, "notes": ["BoltzTraP2 interpolated the bands from 2194 irreducible k-points. The sums over the Fermi surface are at 300 K, without spin–orbit coupling. The plasma frequency is Drude's, unscreened. All electrons are taken to have one mean free path λ, which isn't calculated. Correlations that make electrons heavier are left out."], "values": {"plasma_frequency_eV": 4.4, "rms_fermi_velocity_1e5_m_per_s": 7.2, "resistivity_times_mean_free_path_1e-16_ohm_m2": 19.1, "lowest_plasma_frequency_eV": 3.9, "highest_plasma_frequency_eV": 4.66, "resistivity_times_mean_free_path_along_best_axis_1e-16_ohm_m2": 17.2, "resistivity_times_mean_free_path_along_worst_axis_1e-16_ohm_m2": 23.7}, "structure": {"cell": {"a": 7.036, "b": 4.057, "c": 7.097, "beta": 109.27}, "sites": [["Y", "2m", 0.2612, 0, 0.7687], ["Y", "2n", 0.2495, 0.5, 0.2343], ["As", "1a", 0, 0, 0], ["P", "1e", 0.5, 0.5, 0], ["Se", "1f", 0, 0.5, 0.5], ["Se", "1g", 0.5, 0, 0.5]], "relaxed_in": "r²SCAN", "starting_structure": "a calculated one from the Alexandria database"}, "ground_state": {"method": "r²SCAN", "program": "dft", "energy_above_hull_meV_per_atom": 1, "magnetic_order": "none"}, "notes_on_the_results": {"notes": ["The plasma frequency is 4.66 eV along a, 4.60 along b and 3.90 normal to the ab plane, with a root mean square of 4.40. On their own k-mesh, these sums have 0.34 states per eV and atom at the Fermi level.", "The resistivity times λ is 17.2 × 10⁻¹⁶ Ω m² along a, 17.8 along b and 23.7 normal to the ab plane, with a harmonic mean of 19.1."]}, "run_times": {"this_property": ["r²SCAN single point with band energies, 7 runs (8 atoms, 240 k-points): from 9 s (bands at 113 k-points) to 41 s (bands at 2,194 k-points) on 16 vCPUs (AMD EPYC), summing to 2.6 min.", "BoltzTraP2, band interpolation and Boltzmann transport, 4 runs (8 atoms, 4 bands): from 5 s (113 irreducible k-points) to 27 s (2,194 irreducible k-points) on 4 vCPUs (AMD EPYC), summing to 46 s.", "Together these used 44 vCPU-minutes."]}}